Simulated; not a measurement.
{"formula": "HfAs8O18", "space_group": "C2/c", "property": "electric field gradients and quadrupole couplings", "method": {"name": "r²SCAN", "program": "dft", "known_error": "In our tests on 74 crystals, 83 quadrupole couplings of various elements lay typically 10% from the measured ones, and within 25% four times in five, though small ones can be far off."}, "notes": ["The gradients are for atoms at rest. Vzz is the tensor's principal value of largest size. A coupling is the size of eQVzz/h, for the isotope's tabulated quadrupole moment Q (Stone, IAEA, INDC(NDS)-0833, 2021). A site's number counts its element's sites in the structure's order.", "Spin–orbit coupling is left out, which can move the gradients at and beside Hf. In our tests it moved some heavy elements' by next to nothing, and Bi's in Bi₂Se₃ by over half.", "The remaining notes are on the crystal's structure and ground state.", "The gap in r²SCAN is typically 20 to 30% too narrow, by our tests."], "caution": "Some of these results are doubtful; see the notes after them.", "structure": {"cell": {"a": 17.928, "b": 4.88, "c": 17.132, "beta": 98.29}, "sites": [["Hf", "4e", 0, 0.2089, 0.25], ["As", "8f", 0.0029, 0.284, 0.6007], ["As", "8f", 0.125, 0.3014, 0.4823], ["As", "8f", 0.1425, 0.2919, 0.7741], ["As", "8f", 0.1953, 0.3327, 0.1364], ["O", "8f", 0.0355, 0.0245, 0.8559], ["O", "8f", 0.0458, 0.4593, 0.1542], ["O", "8f", 0.0672, 0.1385, 0.5476], ["O", "8f", 0.0687, 0.3878, 0.9718], ["O", "8f", 0.0898, 0.4639, 0.3072], ["O", "8f", 0.0984, 0.0259, 0.7276], ["O", "8f", 0.1955, 0.4354, 0.5558], ["O", "8f", 0.2021, 0.1931, 0.8572], ["O", "8f", 0.206, 0.4108, 0.7153]], "relaxed_in": "r²SCAN", "starting_structure": "a guess, made by putting other elements into another crystal's structure, and relaxing or resizing it with learned potentials"}, "values": {"sites": {"Hf": {"Vzz_1e21_V_per_m2": -12.8, "asymmetry": 0.16, "isotope": "177Hf", "quadrupole_coupling_size_MHz": 1045, "highest_NQR_line_MHz": 223}, "As1": {"Vzz_1e21_V_per_m2": -9.27, "asymmetry": 0.65, "Vzz_axis": "at 28° to its shortest bond (to O)", "isotope": "75As", "quadrupole_coupling_size_MHz": 69.7, "highest_NQR_line_MHz": 37.2}, "As2": {"Vzz_1e21_V_per_m2": -27.5, "asymmetry": 0.19, "Vzz_axis": "at 59° to its shortest bond (to O)", "isotope": "75As", "quadrupole_coupling_size_MHz": 207, "highest_NQR_line_MHz": 104}, "As3": {"Vzz_1e21_V_per_m2": 8.76, "asymmetry": 0.96, "Vzz_axis": "at 90° to its shortest bond (to O)", "isotope": "75As", "quadrupole_coupling_size_MHz": 65.9, "highest_NQR_line_MHz": 37.7}, "As4": {"Vzz_1e21_V_per_m2": -24.6, "asymmetry": 0.27, "Vzz_axis": "at 49° to its shortest bond (to O)", "isotope": "75As", "quadrupole_coupling_size_MHz": 185, "highest_NQR_line_MHz": 93.8}, "O1": {"Vzz_1e21_V_per_m2": 14.4, "asymmetry": 0.2, "isotope": "17O", "quadrupole_coupling_size_MHz": 8.93, "highest_NQR_line_MHz": 2.66}, "O2": {"Vzz_1e21_V_per_m2": 14.5, "asymmetry": 0.21, "isotope": "17O", "quadrupole_coupling_size_MHz": 8.98, "highest_NQR_line_MHz": 2.67}, "O3": {"Vzz_1e21_V_per_m2": 14.8, "asymmetry": 0.45, "isotope": "17O", "quadrupole_coupling_size_MHz": 9.19, "highest_NQR_line_MHz": 2.66}, "O4": {"Vzz_1e21_V_per_m2": 14.3, "asymmetry": 0.58, "isotope": "17O", "quadrupole_coupling_size_MHz": 8.84, "highest_NQR_line_MHz": 2.51}, "O5": {"Vzz_1e21_V_per_m2": 14.2, "asymmetry": 0.1, "isotope": "17O", "quadrupole_coupling_size_MHz": 8.79, "highest_NQR_line_MHz": 2.63}, "O6": {"Vzz_1e21_V_per_m2": 14.7, "asymmetry": 0.15, "isotope": "17O", "quadrupole_coupling_size_MHz": 9.07, "highest_NQR_line_MHz": 2.71}, "O7": {"Vzz_1e21_V_per_m2": 12.4, "asymmetry": 0.32, "isotope": "17O", "quadrupole_coupling_size_MHz": 7.66, "highest_NQR_line_MHz": 2.25}, "O8": {"Vzz_1e21_V_per_m2": 13.8, "asymmetry": 0.64, "isotope": "17O", "quadrupole_coupling_size_MHz": 8.55, "highest_NQR_line_MHz": 2.4}, "O9": {"Vzz_1e21_V_per_m2": 13.9, "asymmetry": 0.6, "isotope": "17O", "quadrupole_coupling_size_MHz": 8.6, "highest_NQR_line_MHz": 2.43}}}, "ground_state": {"method": "r²SCAN", "program": "dft", "energy_above_hull_meV_per_atom": 0, "magnetic_order": "none"}, "notes_on_the_results": {"notes": ["By Löwdin's projections, As1's p orbital along the axis of Vzz holds 0.65 electrons, and the two across it 0.66 each on average; As2's p orbital along the axis of Vzz holds 0.93 electrons, and the two across it 0.53 each on average; As4's p orbital along the axis of Vzz holds 0.88 electrons, and the two across it 0.55 each on average. These counts move charge from anions to cations, so they compare only between sites with like neighbours, and to about 0.03 electron. In our tests such counts followed large changes of a gradient, but not always those of about 10%.", "Where the asymmetry is near 1, Vzz's sign and axis say little."]}, "run_times": {"this_property": ["r²SCAN single point with electric field gradients (54 atoms, 60 k-points): 37 s on 16 vCPUs (AMD EPYC).", "r²SCAN single point (54 atoms, 60 k-points): 51 s on 16 vCPUs (AMD EPYC).", "Together these used 23 vCPU-minutes."]}}